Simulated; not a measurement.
{"formula": "Y2ZrAg", "space_group": "P4/mmm", "property": "orbital make-up of the electronic states", "method": {"name": "r²SCAN, with Löwdin's projections of the states", "program": "our DFT code", "known_error": "In our tests on 61 crystals, our DFT code and VASP agreed within 0.05 eV on a centre and 1 point on a share nine times in ten, but another choice of orbitals often changes a share by 10 to 60% of itself, and typically moves a centre by 0.1 eV, or by 0.3 for an early metal's d and 0.7 for a metal's p."}, "notes": ["Our DFT code projects the states on free atoms' orbitals, made orthogonal by Löwdin's method, and our own script averages over energy, so counts and shares are approximate.", "A shell's centre is the mean energy of the middle 80% of its filled states, over all its element's atoms, and its marks are the means around their 10% and 90% points. Its count includes its share of the bonds, so a formally empty shell has one too.", "Energies are from the Fermi level, and states are counted down to −12 eV, or −17 for Y 4d and Zr 4d. A shell may have gaps between its marks, so its centre is a mean and needn't be a level. Weight in a distant band can pull a mark far out, and the centre too.", "Densities of states are of both spins, and are converged to about 5%, except beside narrow peaks and in dips. Those at the Fermi level are averaged over about 0.1 eV, so beside a steep edge they take in its tail.", "The rest of the states lies in shells that aren't named, such as most elements' outer s, or in no orbital, as between the atoms. Most metals' empty p shells aren't projected on, so their neighbours' counts and shares take in part of that weight.", "The d shell of Y is wide enough to take in part of the neighbours' states, so its weight in the filled states and at the Fermi level can be too high."], "caution": "The crystal's structure or ground state is in some doubt; see the notes after the results.", "structure": {"cell": {"a": 3.455, "c": 8.599}, "sites": [["Y", "2g", 0, 0, 0.2687], ["Zr", "1c", 0.5, 0.5, 0], ["Ag", "1d", 0.5, 0.5, 0.5]], "relaxed_in": "r²SCAN", "starting_structure": "a calculated one from the Alexandria database"}, "values": {"filled_shells": {"Y 4d": {"electrons_per_atom": 2.2, "centre_eV": -1.24, "lower_mark_eV": -3.8, "upper_mark_eV": -0.2}, "Zr 4d": {"electrons_per_atom": 3.1, "centre_eV": -0.87, "lower_mark_eV": -1.9, "upper_mark_eV": -0.2}, "Ag 4d": {"electrons_per_atom": 9.8, "centre_eV": -5.12, "lower_mark_eV": -5.4, "upper_mark_eV": -4.7}}, "states_at_the_fermi_level_per_eV_per_atom": 0.79, "mean_states_per_eV_per_atom_in_ranges_from_the_fermi_level": {"−1.5 to 0 eV": 1.05, "−0.3 to 0 eV": 0.98, "0 to 0.3 eV": 0.76, "0 to 1.5 eV": 0.95}, "shares_at_the_fermi_level_percent": {"Y 4d": 48, "Zr 4d": 32, "Ag 4d": 1, "the rest": 19}, "states_at_the_fermi_level_per_eV_per_atom_of_its_element": {"Y 4d": 0.77, "Zr 4d": 1.02, "Ag 4d": 0.034}}, "ground_state": {"method": "r²SCAN", "program": "our DFT code", "energy_above_hull_meV_per_atom": 82, "magnetic_order": "antiferromagnetic"}, "notes_on_the_results": {"notes": ["Within 1.5 eV of the Fermi level the density of states, per eV and atom and averaged over about 0.1 eV, is highest (1.42) at −0.40 eV. Within 1.5 eV of the Fermi level it is lowest (0.70) at −1.35 eV.", "The remaining notes are on the crystal's structure and ground state.", "DFT often gives a metal weak moments that the real one lacks, so this one's may not be real."]}, "run_times": {"this_property": ["Our DFT code, r²SCAN single point with density of states (8 atoms, 196 k-points, 1,568-point k-mesh for the density of states, spin-polarised): 22 s on 16 vCPUs (AMD EPYC)."]}}